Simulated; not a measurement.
{"formula": "ZrPd2Au", "space_group": "Pmmn", "property": "orbital make-up of the electronic states", "method": {"name": "r²SCAN, with Löwdin's projections of the states", "program": "our DFT code", "known_error": "In our tests on 61 crystals, our DFT code and VASP agreed within 0.05 eV on a centre and 1 point on a share nine times in ten, but another choice of orbitals often changes a share by 10 to 60% of itself, and typically moves a centre by 0.1 eV, or by 0.3 for an early metal's d and 0.7 for a metal's p."}, "notes": ["Our DFT code projects the states on free atoms' orbitals, made orthogonal by Löwdin's method, and our own script averages over energy, so counts and shares are approximate.", "A shell's centre is the mean energy of the middle 80% of its filled states, over all its element's atoms, and its marks are the means around their 10% and 90% points. Its count includes its share of the bonds, so a formally empty shell has one too.", "Energies are from the Fermi level, and states are counted down to −12 eV, or −17 for Zr 4d. A shell may have gaps between its marks, so its centre is a mean and needn't be a level. Weight in a distant band can pull a mark far out, and the centre too.", "Densities of states are of both spins, and are converged to about 5%, except beside narrow peaks and in dips. Those at the Fermi level are averaged over about 0.1 eV, so beside a steep edge they take in its tail.", "The rest of the states lies in shells that aren't named, such as most elements' outer s, or in no orbital, as between the atoms. Most metals' empty p shells aren't projected on, so their neighbours' counts and shares take in part of that weight.", "These states are calculated without spin–orbit coupling, which would split Au 5d."], "structure": {"origin_choice": 2, "cell": {"a": 4.738, "b": 5.711, "c": 4.959}, "sites": [["Zr", "2a", 0.25, 0.25, 0.164], ["Pd", "4e", 0.25, 0.5003, 0.6681], ["Au", "2b", 0.25, 0.75, 0.175]], "relaxed_in": "r²SCAN", "starting_structure": "a calculated one from the Alexandria database"}, "values": {"filled_shells": {"Zr 4d": {"electrons_per_atom": 2.9, "centre_eV": -2.91, "lower_mark_eV": -6.0, "upper_mark_eV": -0.4}, "Pd 4d": {"electrons_per_atom": 9.3, "centre_eV": -3.14, "lower_mark_eV": -5.2, "upper_mark_eV": -1.7}, "Au 5d": {"electrons_per_atom": 9.6, "centre_eV": -5.15, "lower_mark_eV": -6.1, "upper_mark_eV": -2.6}}, "states_at_the_fermi_level_per_eV_per_atom": 0.39, "mean_states_per_eV_per_atom_in_ranges_from_the_fermi_level": {"−1.5 to 0 eV": 0.54, "−0.3 to 0 eV": 0.45, "0 to 0.3 eV": 0.38, "0 to 1.5 eV": 0.47}, "shares_at_the_fermi_level_percent": {"Zr 4d": 47, "Pd 4d": 19, "Au 5d": 5, "the rest": 29}, "states_at_the_fermi_level_per_eV_per_atom_of_its_element": {"Zr 4d": 0.73, "Pd 4d": 0.14, "Au 5d": 0.079}}, "ground_state": {"method": "r²SCAN", "program": "our DFT code", "energy_above_hull_meV_per_atom": 14, "magnetic_order": "none"}, "notes_on_the_results": {"notes": ["Within 1.5 eV of the Fermi level the density of states, per eV and atom and averaged over about 0.1 eV, is highest (0.99) at −1.40 eV. Within 1.5 eV of the Fermi level it is lowest (0.30) at +1.40 eV."]}, "run_times": {"this_property": ["Our DFT code, r²SCAN single point with density of states (8 atoms, 336 k-points, 2,184-point k-mesh for the density of states): 22 s on 16 vCPUs (AMD EPYC)."]}}